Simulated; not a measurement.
{"formula": "V4WCr5", "space_group": "P4/mmm", "property": "magnetic moments under pressure", "method": {"name": "r²SCAN, from cells of slightly less and more volume with the shape and atoms relaxed, at 0 K", "program": "dft", "known_error": "In our tests of r²SCAN on three strongly magnetic metals, the net moment's fall with pressure was within 12% of the measured one in two of them, but three times too small in YFe₂, and in 29 crystals whose d ln m/d ln V was 1 or more, another meta-GGA found no magnetic order in half, and typically differed by a factor of two in the rest."}, "notes": ["The values leave out spin–orbit coupling.", "The remaining notes are on the crystal's structure and ground state.", "r²SCAN puts the magnetic metals Cr, Fe and Co too low in energy beside many of their compounds, so one that has been made can seem unstable, most of all where that element is among its competing phases.", "r²SCAN can give a metal moments that are too large, or that the real one lacks, and can choose the wrong order."], "caution": "The crystal's structure or ground state is in some doubt; see the notes after the results.", "values": {"log_moment_slope_with_log_volume": 5.24, "hydrostatic_bulk_modulus_GPa": 161}, "structure": {"cell": {"a": 2.954, "c": 14.75}, "sites": [["V", "2g", 0, 0, 0.2015], ["V", "2g", 0, 0, 0.4012], ["W", "1a", 0, 0, 0], ["Cr", "1d", 0.5, 0.5, 0.5], ["Cr", "2h", 0.5, 0.5, 0.1034], ["Cr", "2h", 0.5, 0.5, 0.3008]], "relaxed_in": "r²SCAN", "starting_structure": "a calculated one from the Alexandria database"}, "ground_state": {"method": "r²SCAN", "program": "dft", "energy_above_hull_meV_per_atom": 63, "magnetic_order": "antiferromagnetic", "kind_of_order_is_decided_in_this_method": false}, "notes_on_the_results": {"notes": ["With 2% less and more volume (steps of 0.02 in ln V), and the shape and atoms relaxed, in the same magnetic order, the pressure changes by +3.38 and −3.06 GPa, which is a bulk modulus of 161 GPa. Each 1% of volume changes a by 0.32% and c by 0.36%.", "The integral of the spin density's size, which is 1.15 μB per atom, changes by −10.82% when squeezed and by +10.15% when stretched, so d ln m/d ln V is 5.24.", "The remaining notes are on the crystal's structure and ground state.", "The magnetic order is undecided, since the lowest states are too close to rank with confidence."]}, "run_times": {"this_property": ["r²SCAN relaxation in a fixed cell, 5 runs (20 atoms, 338 k-points, spin-polarised): from 86 s (1 step) to 3.3 min (4 steps) on 16 vCPUs, summing to 9.8 min."]}}